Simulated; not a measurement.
{"formula": "Ca2Ag3RuO6", "space_group": "C2/m", "property": "lattice thermal conductivity", "of": {"temperature_K": 300}, "method": {"name": "the phonons' Boltzmann equation with three-phonon, four-phonon and isotope scattering but none by spins, and wave-like tunnelling between branches, on forces from r²SCAN", "program": "The DFT code, phono3py 4.13 and FourPhonon 1.3, with our own scripts for the force constants", "known_error": "In our test of r²SCAN near 300 K on 44 crystals that are bonded in three dimensions, it lay typically 13% above single crystals' measured values and 50% above polycrystals', and one in ten was off by a factor of 2. None of those was a metal or a magnet, or held hydrogen."}, "notes": ["The crystal is taken as perfectly ordered, and any mixing of its elements on one kind of site, as in a solid solution, would usually lower the conductivity, and greatly if their masses differ widely.", "The conductivity is a mean over directions, for the perfect lattice as it is at 0 K, whether or not that survives to this temperature.", "The force constants were fitted to the forces in 58 randomly displaced supercells, with Born charges found by perturbation theory with PBEsol+U, on the crystal as relaxed in that, with a U of 3.5 eV on Ru.", "The forces are those of the antiferromagnetic state that was calculated, at 0 K. Heat that the spins carry is left out, and so is their scattering of phonons. That scattering would lower the lattice's part, above all where the spins are disordered. In our test at 300 K, MnF₂, MnO and MnTe, and NiO and Fe₂O₃ with a U, came out at 0.7 to 1.4 times their measured conductivities, but Cr₂O₃ at 3.4 times.", "The strongest bonds set the cubic forces' share, which says little of a loosely held atom.", "The carriers' medians are weighted by the heat that each mode carries, and that of the free path needn't be the product of the other two. These medians follow whichever modes still carry the heat, so more scattering can raise them.", "Branches are counted from the lowest at each wavevector.", "The phonons' mesh has 810 wavevectors, and a listed mode's share of the heat is that of all its equivalent wavevectors together. The modes nearest Γ also stand for the longer waves that the mesh misses, so their shares, and those of the lowest frequencies, depend on the mesh. The four-phonon rates are sampled at random, so the lifetime and share of a mode that is scattered mostly that way can be far off.", "Tunnelling between branches is in the conductivity, and is left out of the shares of the heat and of the medians.", "An element's sites are numbered in the order in which the structure lists them.", "The heat capacity and the diffusivity too are the vibrations' alone.", "Wavevectors q are in the reciprocal axes of the conventional cell.", "The remaining notes are on the crystal's structure and ground state.", "r²SCAN can choose the wrong magnetic order, or give one to a crystal that really has none."], "caution": "The crystal's structure or ground state is in some doubt; see the notes after the results.", "values": {"conductivity_W_per_m_K": 6.8, "conductivity_by_axis_W_per_m_K": {"a": 5.6, "b": 5.5, "c": 9.1}, "principal_conductivities_W_per_m_K": [5.5, 5.6, 9.3], "isotopically_pure_conductivity_W_per_m_K": 6.9, "conductivity_in_100_nm_grains_W_per_m_K": 4.8, "conductivity_by_axis_within_one_100_nm_grain_W_per_m_K": {"a": 4.2, "b": 4.0, "c": 6.0}, "frequency_below_which_heat_is_carried_in_100_nm_grains_cm-1": {"50%": 119, "90%": 241}, "percent_of_heat_by_the_lowest_three_branches_in_100_nm_grains": 21, "lattice_thermal_diffusivity_mm2_per_s": 3.0, "isochoric_heat_capacity_MJ_per_m3_K": 2.26, "heat_carriers": {"median_free_path_nm": 18, "median_speed_km_per_s": 2.6, "median_lifetime_ps": 5.7, "percent_of_heat_capacity_that_carries_half_the_heat": 2.3}, "frequency_below_which_heat_is_carried_cm-1": {"50%": 87, "90%": 225}, "percent_of_heat_by_frequency_cm-1": {"0 to 50": 41, "50 to 100": 12, "100 to 150": 24, "150 to 200": 10, "200 to 250": 8, "250 to 300": 3, "over 300": 3}, "percent_of_heat_by_branch": {"1": 23, "2": 13, "3": 3, "4": 3, "5": 2, "6": 5, "7 to 36": 50}, "modes_that_carry_the_most_heat": [{"branch": 1, "at": "q = (1/9, 0, 0)", "equivalent_wavevectors": 2, "frequency_cm-1": 16, "speed_km_per_s": 4.9, "lifetime_ps": 100, "percent_of_heat": 4.2}, {"branch": 1, "at": "q = (1/9, 1/5, 0)", "equivalent_wavevectors": 4, "frequency_cm-1": 19, "speed_km_per_s": 4.4, "lifetime_ps": 76, "percent_of_heat": 4.2}, {"branch": 2, "at": "q = (1/9, 0, 0)", "equivalent_wavevectors": 2, "frequency_cm-1": 17, "speed_km_per_s": 2.5, "lifetime_ps": 200, "percent_of_heat": 2.0}, {"branch": 2, "at": "q = (0, 1/5, 1/9)", "equivalent_wavevectors": 4, "frequency_cm-1": 28, "speed_km_per_s": 2.9, "lifetime_ps": 85, "percent_of_heat": 2.0}, {"branch": 2, "at": "q = (1/9, 1/5, −1/9)", "equivalent_wavevectors": 4, "frequency_cm-1": 27, "speed_km_per_s": 4.0, "lifetime_ps": 38, "percent_of_heat": 1.6}, {"branch": 1, "at": "q = (0, 1/5, 1/9)", "equivalent_wavevectors": 4, "frequency_cm-1": 21, "speed_km_per_s": 2.4, "lifetime_ps": 90, "percent_of_heat": 1.4}, {"branch": 1, "at": "q = (0, 0, 1/9)", "equivalent_wavevectors": 2, "frequency_cm-1": 8, "speed_km_per_s": 1.5, "lifetime_ps": 460, "percent_of_heat": 1.4}, {"branch": 1, "at": "q = (0, 1/5, 0)", "equivalent_wavevectors": 2, "frequency_cm-1": 10, "speed_km_per_s": 1.5, "lifetime_ps": 350, "percent_of_heat": 1.4}], "heat_capacity_weighted_anharmonic_linewidth_percent_of_frequency": 2.3, "that_linewidth_without_four_phonon_scattering_percent": 1.3, "cubic_forces_at_classical_thermal_displacements_percent_of_harmonic": 18, "four_phonon_percent_of_heat_carrying_phonons_scattering": 26, "tunnelling_percent_of_conductivity": 4}, "structure": {"cell": {"a": 5.742, "b": 9.997, "c": 6.536, "beta": 107.53}, "sites": [["Ag", "2a", 0, 0, 0], ["Ag", "4g", 0, 0.3535, 0], ["Ca", "4h", 0, 0.1668, 0.5], ["Ru", "2d", 0, 0.5, 0.5], ["O", "4i", 0.1537, 0, 0.3288], ["O", "8j", 0.0845, 0.3562, 0.3295]], "relaxed_in": "r²SCAN", "starting_structure": "a calculated one from the Alexandria database"}, "ground_state": {"method": "r²SCAN", "program": "dft", "energy_above_hull_meV_per_atom": 0, "magnetic_order": "antiferromagnetic"}, "notes_on_the_results": {"notes": ["The direction of the lowest principal value lies along b.", "The conductivity would be 78% higher without four-phonon scattering, and 1% lower in the relaxation-time approximation. The rise without four-phonon scattering is more than those collisions' share suggests, partly since it rests on modes with little other scattering, which are sampled coarsely.", "Our own correction for the longest sound waves, which phono3py's mesh samples poorly, gives 10% of the conductivity.", "The grains' walls are taken to scatter every phonon. The conductivity in grains includes 0.25 W/(m K) of tunnelling, which was calculated again with the walls' scattering added to the modes' widths. The values by axis within one grain include tunnelling.", "Tunnelling isn't calculated again for the mean values without four-phonon scattering and with one isotope of each element, but is held at 0.25 W/(m K).", "By the fitted force constants, the lowest optical mode at Γ is 34 cm⁻¹, moving the atoms mostly along a, with 79% of its kinetic energy on Ag (79% on Ag2) and 15% on Ca; and the lowest mode of the waves that double the cell, at q = (0, 0, 1/2), is 35 cm⁻¹, moving the atoms mostly along b, with 35% of its kinetic energy on Ru, 33% on O (21% on O2 and 11% on O1) and 28% on Ca. Under 40 cm⁻¹ the fit can be off by tens of cm⁻¹, and can hide a weak instability. A mode can be low because its atoms are heavy, so these shares needn't show which atom is held most loosely.", "A separate calculation of its harmonic spectrum, by frozen waves, found no imaginary mode at its own wavevectors.", "The remaining notes are on the crystal's structure and ground state.", "Without a U, the gap in r²SCAN of a compound with moments on an open d shell can be several times too narrow.", "The ground state leaves out spin–orbit coupling, which is strong on Ru, and can change or remove the moments, and with them the order and any gap."]}, "run_times": {"this_property": ["Drawing of randomly displaced supercells: 2 s on 4 vCPUs (AMD EPYC).", "r²SCAN single point, 62 runs (spin-polarised): from 31 s (72 atoms, 2×2×2 k-mesh) to 2.2 min (120 atoms, 8 k-points) on 16 vCPUs, summing to 65 min.", "PBEsol+U single point (24 atoms, 30 k-points, spin-polarised): 21 s on 4 vCPUs (AMD EPYC).", "PBEsol+U single point, 2 runs (24 atoms, spin-polarised): 26 s (147 k-points) and 35 s (128 k-points) on 16 vCPUs (AMD EPYC).", "PBEsol+U relaxation (24 atoms, 50 k-points, spin-polarised, 5 steps): 19 s on 16 vCPUs (AMD EPYC).", "PBEsol+U single point with band energies, 2 runs (24 atoms, 147 k-points, spin-polarised): 29 s (bands at 16 k-points) and 1.7 min (bands at 129 k-points) on 16 vCPUs (AMD EPYC).", "PBEsol+U DFPT permittivity and Born charges with their ground state (24 atoms, 75 k-points, further k-points of its own for the field's response, spin-polarised): 3.0 min on 16 vCPUs (AMD EPYC).", "phono3py and FourPhonon, phonon Boltzmann transport with three-phonon scattering and randomly sampled four-phonon processes, after a fit of force constants to given forces (12 atoms, 810 three-phonon q-points): 6.4 min on 16 vCPUs (AMD EPYC).", "Together these used 21 vCPU-hours."]}}